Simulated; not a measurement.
{"title": "SiCl₂(g) + H* → SiHCl₂*, at a surface Si atom at a step's edge on H-covered Si(001)-2×1 with unrebonded SB steps", "sort": "insertion in a surface bond", "process": "epitaxy on Si from the vapour, or its doping, pretreatment or contamination", "equation": "SiCl₂(g) + H* → SiHCl₂*", "surface": "H-covered Si(001)-2×1 with unrebonded SB steps: a strip of the top layer, three dimers long, that repeats every eight surface spacings. The steps cross its dimer rows, and each atom of their edges keeps a dangling bond. Each dangling bond bears H. The site is a surface Si atom at a step's edge. In the equation, * marks a group on the surface.", "molecules": ["dichlorosilylene"], "series": [{"series": "insertion in a surface bond, as the face changes (reaction: SiCl₂(g) + H* → SiHCl₂*; crystal: Si; cover of the other sites: H)", "what_changes": "the face", "here": "(001)-2×1 with unrebonded SB steps, at a surface Si atom at a step's edge"}, {"series": "insertion in a surface bond, as the reaction changes (crystal: Si; face: (001)-2×1 with unrebonded SB steps; cover of the other sites: H; at a surface Si atom at a step's edge)", "what_changes": "the reaction", "here": "SiCl₂(g) + H* → SiHCl₂*"}], "method": {"slab": "The slab has 7 atomic layers, and was built at the bulk's r²SCAN+rVV10 lattice constants. Its lowest two layers are held, as is the underside's ending of H. The top's reconstruction and cover were chosen, and weren't tested against others. For this record DFT relaxed all but the 128 held atoms of the slab's 304 (Si₂₀₄H₁₀₀), in a periodic cell of 15.37 by 30.75 Å at 90° (4.73 nm²) that is 25 Å high.", "dft": "Plane-wave PAW DFT in our DFT code, with a cutoff of 510 eV (around which the plane waves fade out), the single k-point (0.25, 0.25), Gaussian smearing of 0.02 eV and a dipole correction. Each gas is one molecule in a box, at the same cutoff. Structures were converged on r²SCAN+rVV10's own forces, to 0.03 eV/Å unless a doubt says otherwise, by our optimiser, in which a learned potential only chooses the next point. Each energy is then a single point with a search for lower electronic states, magnetic ones included. The values in HSE06-D3(BJ), rev-vdW-DF2, RPBE and ωB97M-V are such single points on r²SCAN+rVV10's structures, and not those methods' own minima or saddles. RPBE has no dispersion term, so can put a state that dispersion binds, as it does a large adsorbed molecule, far too high.", "search": "Paths were searched with the potential PET-MAD (PET-MAD-S 1.6, learned from r²SCAN without spin), with D3(BJ) added. From 1 choice of reacting atoms it relaxed 102 poses with the bonds half made, tried to climb from 10 of them to saddles, and drove the bonds from 10 other starts, and found 19 paths, repeats included. 3 of the lowest paths were then tried in DFT. The record gives one that runs downhill from the gas if there is one, and otherwise the lowest, preferring those without side reactions. Each saddle has a negative curvature in DFT, and was followed down on both sides. A lower path, or another reaction altogether, may exist. Any barrier between the gas and the path's start wasn't searched for in DFT.", "zero_point_terms": "They are harmonic, from the vibrations of 9 atoms at and around the reacting bonds, with all the others held. Each is for r²SCAN+rVV10's own states, and needn't suit a method whose value is between others.", "warnings": "The optimiser's points go through the program's interface for dynamics, which can warn of a trajectory's energy whenever the search jumps to an unrelated structure. A real change of electronic state at a given structure shows against its single point, and is then listed as a doubt."}, "known_errors": ["This sort of step hasn't been checked against measurements. Where 17 of our saddles' energies from the gas were set against experiments, mostly for small molecules on silicon and metals, r²SCAN+rVV10 was off by 0.38 eV on average (70% of their mean size), and too low in 16. On the same structures the error was 0.30 eV (55%) in rev-vdW-DF2, 0.28 eV (51%) in RPBE.", "In 94 random steps of this kind, a second search with two to four times the tries found a path more than 0.1 eV lower, or one with no barrier, in 6, where barriers averaged 1.0 eV. Six slower ones hadn't ended, and neither search can find a mechanism that wasn't among its routes.", "On our structures, mostly of non-metals, VASP's single points repeated 133 of r²SCAN+rVV10's barriers to 0.008 eV on average (1% of their mean size), and 159 reaction energies to 0.012 eV (1%). A finer k-mesh moved such values by under 0.01 eV on average (under 1%), and by 0.17 eV at most.", "Energies are electronic ones, extrapolated to no smearing, with no zero-point, thermal or entropy terms and no spin–orbit coupling. They hold for this slab and coverage, and the slab's size wasn't varied for this case."], "reacting_bonds": {"site_and_mechanism": "the Si atom enters the Si–H bond", "bonds_to_form": ["Si305–Si27", "Si305–H303"], "bonds_to_break": ["Si27–H303"]}, "outcome": "One saddle was found on the path.", "values": [{"quantity": "barrier", "definition": "The energy of the saddle less that of the adsorbed complex. The path itself starts 0.38 eV above the latter, and no barrier between those two was calculated.", "eV": {"r²SCAN+rVV10": 0.53, "HSE06-D3(BJ)": 0.52, "rev-vdW-DF2": 0.67, "RPBE": 0.84, "ωB97M-V": 0.78}, "agreement": "The slab's 4 methods with dispersion span 0.26 eV, or 49% of r²SCAN+rVV10's value.", "zero_point_term_to_add_eV": {"r²SCAN+rVV10": 0.01}}, {"quantity": "saddle's energy from the gas", "definition": "The energy of the saddle less that of the reactants apart. It's negative where the saddle lies below the gas's level.", "eV": {"r²SCAN+rVV10": 0.01, "HSE06-D3(BJ)": -0.16, "rev-vdW-DF2": 0.2, "RPBE": 1.04, "ωB97M-V": 0.37}, "agreement": "The slab's 4 methods with dispersion disagree on the sign, and span 0.53 eV.", "zero_point_term_to_add_eV": {"r²SCAN+rVV10": 0.02}}, {"quantity": "reverse barrier", "definition": "The energy of the saddle less that of the path's end.", "eV": {"r²SCAN+rVV10": 1.76, "HSE06-D3(BJ)": 1.75, "rev-vdW-DF2": 1.64, "RPBE": 1.72, "ωB97M-V": 1.91}, "agreement": "The slab's 4 methods with dispersion span 0.27 eV, or 15% of r²SCAN+rVV10's value.", "zero_point_term_to_add_eV": {"r²SCAN+rVV10": -0.06}}, {"quantity": "largest rise", "definition": "Each method's own largest rise from one state to a later one, between the reactants and the products, among the states that it calculated. In r²SCAN+rVV10 it's from the adsorbed complex to the saddle.", "eV": {"r²SCAN+rVV10": 0.53, "HSE06-D3(BJ)": 0.52, "rev-vdW-DF2": 0.67, "RPBE": 1.04, "ωB97M-V": 0.78}, "agreement": "The slab's 4 methods with dispersion span 0.26 eV, or 49% of r²SCAN+rVV10's value.", "zero_point_term_to_add_eV": {"r²SCAN+rVV10": 0.01}}, {"quantity": "adsorption energy", "definition": "The energy of the adsorbed complex less that of the reactants apart. It's negative where the gas binds, before it reacts. Only places near the reacting sites were searched.", "eV": {"r²SCAN+rVV10": -0.51, "HSE06-D3(BJ)": -0.68, "rev-vdW-DF2": -0.48, "RPBE": 0.19, "ωB97M-V": -0.41}, "agreement": "The slab's 4 methods with dispersion agree on the sign, and span 0.27 eV, or 53% of r²SCAN+rVV10's value. RPBE, without dispersion, has the opposite sign to r²SCAN+rVV10.", "zero_point_term_to_add_eV": {"r²SCAN+rVV10": 0.01}}, {"quantity": "reaction energy", "definition": "The energy of the path's end less that of the reactants apart. It's negative where the step releases energy. The product is the minimum in which this path ends, and may not be the lowest.", "eV": {"r²SCAN+rVV10": -1.75, "HSE06-D3(BJ)": -1.91, "rev-vdW-DF2": -1.44, "RPBE": -0.69, "ωB97M-V": -1.54}, "agreement": "The slab's 4 methods with dispersion agree on the sign, and span 0.47 eV, or 27% of r²SCAN+rVV10's value. RPBE, without dispersion, has the same sign as r²SCAN+rVV10.", "zero_point_term_to_add_eV": {"r²SCAN+rVV10": 0.08}}], "rate_constants": {"about": "log₁₀ of rates in s⁻¹ over one saddle at one site, by harmonic transition-state theory. Each takes its method's energies, and r²SCAN+rVV10's quantum vibrations of the atoms that the zero-point terms cover, with those under 50 cm⁻¹ raised to that. The spread is that of the methods with dispersion. It isn't the whole error, since tunnelling, other paths, anharmonic motion and the other atoms' entropy are left out. None is given where a barrier is too low for the theory, or from a molecule that the method binds by under 3kT. They haven't been checked against measurements, and aren't rates of growth or etching.", "tables": [{"of": "From the gas over the saddle. It's for a free site and an ideal gas at 1 Torr, and holds while adsorbed molecules mostly desorb again. None is given where they would mostly fill the site.", "rates": [{"celsius": 400, "log10_per_second": {"r²SCAN+rVV10": 0.4, "HSE06-D3(BJ)": 1.6, "rev-vdW-DF2": -1.0, "RPBE": -7.3, "ωB97M-V": -2.3}, "spread_in_decades": 3.9}, {"celsius": 600, "log10_per_second": {"r²SCAN+rVV10": 0.6, "HSE06-D3(BJ)": 1.6, "rev-vdW-DF2": -0.5, "RPBE": -5.3, "ωB97M-V": -1.5}, "spread_in_decades": 3.1}, {"celsius": 800, "log10_per_second": {"r²SCAN+rVV10": 0.7, "HSE06-D3(BJ)": 1.5, "rev-vdW-DF2": -0.1, "RPBE": -4.1, "ωB97M-V": -0.9}, "spread_in_decades": 2.4}, {"celsius": 1000, "log10_per_second": {"r²SCAN+rVV10": 0.9, "HSE06-D3(BJ)": 1.6, "rev-vdW-DF2": 0.2, "RPBE": -3.2, "ωB97M-V": -0.5}, "spread_in_decades": 2.1}]}, {"of": "From the adsorbed complex over the saddle. The molecule can desorb instead, so this doesn't rank gases by how readily they react.", "rates": [{"celsius": 400, "log10_per_second": {"r²SCAN+rVV10": 8.0, "HSE06-D3(BJ)": 8.1, "rev-vdW-DF2": 6.9, "RPBE": null, "ωB97M-V": 6.1}, "spread_in_decades": 2.0}, {"celsius": 600, "log10_per_second": {"r²SCAN+rVV10": 8.9, "HSE06-D3(BJ)": 9.0, "rev-vdW-DF2": 8.1, "RPBE": null, "ωB97M-V": 7.5}, "spread_in_decades": 1.5}, {"celsius": 800, "log10_per_second": {"r²SCAN+rVV10": 9.5, "HSE06-D3(BJ)": 9.5, "rev-vdW-DF2": 8.8, "RPBE": null, "ωB97M-V": 8.3}, "spread_in_decades": 1.2}, {"celsius": 1000, "log10_per_second": {"r²SCAN+rVV10": 9.9, "HSE06-D3(BJ)": 9.9, "rev-vdW-DF2": 9.3, "RPBE": null, "ωB97M-V": 8.9}, "spread_in_decades": 1.0}]}, {"of": "Backwards from the path's end over the saddle.", "rates": [{"celsius": 400, "log10_per_second": {"r²SCAN+rVV10": 0.1, "HSE06-D3(BJ)": 0.1, "rev-vdW-DF2": 1.0, "RPBE": 0.4, "ωB97M-V": -1.0}, "spread_in_decades": 2.0}, {"celsius": 600, "log10_per_second": {"r²SCAN+rVV10": 3.1, "HSE06-D3(BJ)": 3.1, "rev-vdW-DF2": 3.8, "RPBE": 3.3, "ωB97M-V": 2.2}, "spread_in_decades": 1.6}, {"celsius": 800, "log10_per_second": {"r²SCAN+rVV10": 4.9, "HSE06-D3(BJ)": 4.9, "rev-vdW-DF2": 5.5, "RPBE": 5.1, "ωB97M-V": 4.2}, "spread_in_decades": 1.3}, {"celsius": 1000, "log10_per_second": {"r²SCAN+rVV10": 6.2, "HSE06-D3(BJ)": 6.2, "rev-vdW-DF2": 6.7, "RPBE": 6.3, "ωB97M-V": 5.6}, "spread_in_decades": 1.1}]}]}, "states": {"about": "All of these are r²SCAN+rVV10's, unless a key names another method. An atom's number is its place in the cell, and a bonded neighbour is any atom within about 1.3 times the sum of the covalent radii, which at a saddle can be a mere contact. Energies count from the surface before the step, with any arriving gas far away. An imaginary wavenumber is from DFT's curvature along a direction that the optimiser's model gave, so its size is a lower limit. Stiff vibrations are the harmonic ones above 1300 cm⁻¹, of the atoms around the reacting bonds alone. Bader's charges are left out where their basins were doubtful, and on a slab with covalent bonds between like atoms, where their signs can mislead. Löwdin's are on another scale, and are too positive by the electrons that their orbitals miss, as their mean shows. A slab's gap and edges are those of the whole thin slab at its k-points, surface states and underside included, so they aren't the material's own. Those points omit Γ, so they can overstate even the slab's gap, and serve only to compare states. Where a molecule has no bound empty level, its LUMO is a state of its box. The dipole is the whole cell's, and is positive where its positive end is on top.", "in_order": [{"state": "the surface before the step", "is": "a minimum", "lengths_Å": {"Si27–H303": 1.5}, "stiff_vibrations_per_cm": [2137, 2161], "bonded_neighbours_Å": {"Si27": "H303 1.50, Si59 2.34, Si3 2.36, Si58 2.36", "H303": "Si27 1.50"}, "loewdin_charges_e": {"Si27": 0.14, "H303": -0.05, "mean of all atoms": 0.04}, "gap_eV": {"r²SCAN+rVV10": 1.98, "HSE06-D3(BJ)": 2.43}, "band_edges_from_the_vacuum_eV": {"r²SCAN+rVV10": {"highest_filled": -5.4, "lowest_empty": -3.42}, "HSE06-D3(BJ)": {"highest_filled": -5.65, "lowest_empty": -3.22}}, "dipole_e_Å": 0.44}, {"state": "the arriving gas", "is": "a molecule of SiCl₂", "bonded_neighbours_Å": {"Si305": "Cl306 2.08, Cl307 2.08"}, "loewdin_charges_e": {"Si305": 0.6, "mean of all atoms": 0.06}, "homo_lumo_gap_eV": {"r²SCAN+rVV10": 3.3, "HSE06-D3(BJ)": 4.12}}, {"state": "the adsorbed complex", "is": "a minimum off the path, the lowest that was found with the gas whole, which may lie at another site", "energy_eV": -0.51, "lengths_Å": {"Si305–H303": 1.88, "Si305–Si27": 3.28}, "stiff_vibrations_per_cm": [1607, 2203], "bonded_neighbours_Å": {"Si27": "H303 1.58, Si59 2.35, Si3 2.35, Si58 2.36", "H303": "Si27 1.58, Si305 1.88", "Si305": "H303 1.88, Cl307 2.12, Cl306 2.12"}, "loewdin_charges_e": {"Si27": 0.2, "H303": -0.09, "Si305": 0.54, "mean of all atoms": 0.04}, "gap_eV": {"r²SCAN+rVV10": 1.96, "HSE06-D3(BJ)": 2.42}, "dipole_e_Å": 0.16}, {"state": "the path's start", "is": "a minimum", "energy_eV": -0.13, "lengths_Å": {"Si305–Si27": 2.65, "Si305–H303": 1.81, "Si27–H303": 1.54}, "other_bonds_since_the_reactants": "Si23–Si305 formed"}, {"state": "the saddle", "is": "a saddle", "energy_eV": 0.01, "lengths_Å": {"Si305–Si27": 2.37, "Si305–H303": 1.65, "Si27–H303": 1.75}, "angles_deg": {"H303–Si27–Si305": 44, "Si27–H303–Si305": 88}, "imaginary_wavenumber_per_cm": 217, "stiff_vibrations_per_cm": [1518, 2160], "bonded_neighbours_Å": {"Si27": "H303 1.75, Si58 2.37, Si305 2.37, Si3 2.37, Si59 2.38", "H303": "Si305 1.65, Si27 1.75", "Si305": "H303 1.65, Cl307 2.07, Cl306 2.08, Si27 2.37"}, "loewdin_charges_e": {"Si27": 0.19, "H303": -0.02, "Si305": 0.54, "mean of all atoms": 0.04}, "gap_eV": {"r²SCAN+rVV10": 1.67, "HSE06-D3(BJ)": 2.11}, "dipole_e_Å": 0.22}, {"state": "the path's end", "is": "a minimum", "energy_eV": -1.75, "lengths_Å": {"Si305–Si27": 2.36, "Si305–H303": 1.48, "Si27–H303": 3.15}, "stiff_vibrations_per_cm": [2159, 2238], "bonded_neighbours_Å": {"Si27": "Si305 2.36, Si3 2.36, Si59 2.36, Si58 2.38", "H303": "Si305 1.48", "Si305": "H303 1.48, Cl306 2.06, Cl307 2.06, Si27 2.36"}, "loewdin_charges_e": {"Si27": -0.04, "H303": -0.07, "Si305": 0.78, "mean of all atoms": 0.04}, "gap_eV": {"r²SCAN+rVV10": 1.97, "HSE06-D3(BJ)": 2.42}, "dipole_e_Å": 0.31}]}, "structures": {"about": "Positions in Å of the reacting groups and the atoms that hold them, with the vacuum along +z. The slab is periodic in its plane, so two bonded atoms may be printed a cell apart. The minima and saddles are r²SCAN+rVV10's.", "the path's start": "Si3 8.44 15.58 14.98; Si23 7.69 8.80 13.59; Si27 7.74 13.69 13.76; Si58 5.74 13.48 12.52; Si59 9.63 13.36 12.40; H303 7.64 13.02 15.15; Si305 7.67 11.24 14.77; Cl306 9.29 11.20 16.13; Cl307 6.01 11.20 16.07", "the saddle": "Si3 8.44 15.49 14.98; Si23 7.71 8.83 13.60; Si27 7.72 13.56 13.80; Si58 5.73 13.47 12.52; Si59 9.60 13.37 12.36; H303 7.25 13.15 15.44; Si305 7.60 11.57 15.09; Cl306 9.16 11.47 16.46; Cl307 5.87 11.03 16.09", "the path's end": "Si3 8.42 15.50 14.96; Si23 7.70 8.82 13.61; Si27 7.73 13.54 13.84; Si58 5.75 13.48 12.53; Si59 9.60 13.35 12.41; H303 7.42 13.30 16.97; Si305 7.59 12.33 15.86; Cl306 9.30 11.29 16.34; Cl307 5.94 11.10 16.02"}, "run_times": ["relaxations with the learned potential PET-MAD and D3(BJ) (304 atoms): 45 s on 8 vCPUs (AMD EPYC).", "search for the step's paths with the learned potential PET-MAD and D3(BJ) (307 atoms): 5,740 s on 16 vCPUs (AMD EPYC).", "r²SCAN+rVV10 relaxation in our DFT code, with the learned potential PET-MAD choosing the steps, 4 runs (304 to 307 atoms): 125 to 282 s each on 16 vCPUs (AMD EPYC, Intel Xeon).", "a run of our DFT code that needed more memory, 9 runs (304 to 307 atoms): 136 to 268 s each on 16 vCPUs (AMD EPYC, Intel Xeon).", "r²SCAN+rVV10 single point in our DFT code, with a search for lower electronic states, 7 runs (304 to 307 atoms): 234 to 536 s each on 32 vCPUs (AMD EPYC, Intel Xeon).", "r²SCAN+rVV10 relaxation of a molecule in our DFT code, with the learned potential PET-MAD choosing the steps (3 atoms): 15 s on 8 vCPUs (AMD EPYC).", "r²SCAN+rVV10 single point of a molecule in our DFT code, with a search for lower electronic states (3 atoms): 24 s on 8 vCPUs (AMD EPYC).", "r²SCAN+rVV10 search for saddles and their ends in our DFT code, with the learned potential PET-MAD choosing the steps (307 atoms): 2,433 s on 16 vCPUs (AMD EPYC).", "rev-vdW-DF2 single point of a molecule in our DFT code, with a search for lower electronic states (3 atoms): 11 s on 8 vCPUs (AMD EPYC).", "RPBE single point of a molecule in our DFT code, with a search for lower electronic states (3 atoms): 6 s on 8 vCPUs (AMD EPYC).", "HSE06-D3(BJ) single point of a molecule in our DFT code, with a search for lower electronic states (3 atoms): 16 s on 8 vCPUs (AMD EPYC).", "ωB97M-V single point of a molecule in our DFT code, with a search for lower electronic states (3 atoms): 31 s on 8 vCPUs (AMD EPYC).", "rev-vdW-DF2 single point in our DFT code, with a search for lower electronic states (304 atoms): 166 s on 32 vCPUs (AMD EPYC).", "RPBE single point in our DFT code, with a search for lower electronic states (304 atoms): 192 s on 16 vCPUs (AMD EPYC).", "HSE06-D3(BJ) single point in our DFT code, with a search for lower electronic states (304 atoms): 53 s on one H200.", "ωB97M-V single point in our DFT code, with a search for lower electronic states (304 atoms): 227 s on one H200.", "rev-vdW-DF2 single points on 3 structures in our DFT code, with a search for lower electronic states (307 atoms): 481 s on 32 vCPUs (AMD EPYC).", "RPBE single points on 3 structures in our DFT code, with a search for lower electronic states (307 atoms): 737 s on 16 vCPUs (AMD EPYC).", "HSE06-D3(BJ) single points on 3 structures in our DFT code, with a search for lower electronic states (307 atoms): 155 s on one H200.", "ωB97M-V single points on 3 structures in our DFT code, with a search for lower electronic states (307 atoms): 692 s on one H200.", "r²SCAN+rVV10 force constants by finite differences in our DFT code, 4 runs (304 to 307 atoms): 1,474 to 2,716 s each on 16 vCPUs (AMD EPYC).", "r²SCAN+rVV10 force constants by finite differences in our DFT code (3 atoms): 42 s on 8 vCPUs (AMD EPYC)."]}